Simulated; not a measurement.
{"formula": "RbSb2O4(PO4)", "space_group": "C2/c", "property": "Mössbauer parameters", "of": {"nucleus": "121Sb"}, "method": {"name": "r²SCAN", "program": "dft", "known_error": "In our tests its isomer shifts missed 16 measured ones by 0.5 mm/s on average, and its quadrupole couplings missed 83 measured ones of various elements, three of them Sb's, by 10% in the median."}, "notes": ["The parameters are for atoms at rest. Velocities are for the γ ray of 37.13 keV. The coupling is eQVzz, for the ground level's tabulated quadrupole moment Q of −543 mb (Stone, IAEA, INDC(NDS)-0833, 2021). A site's number counts its element's sites in the structure's order.", "The isomer shift is against InSb, from the density at the nucleus by a straight line that is fitted to the measured shifts of 16 sites. In our tests that line put InSb itself at +0.47 mm/s, and not at zero. How well it ranks similar crystals hasn't been tested.", "Spin–orbit coupling is left out, which can move the gradients at and beside Sb. In our tests it moved some heavy elements' by next to nothing, and Bi's in Bi₂Se₃ by over half.", "The remaining notes are on the crystal's structure and ground state.", "The gap in r²SCAN is typically 20 to 30% too narrow, by our tests."], "structure": {"cell": {"a": 12.537, "b": 7.14, "c": 15.101, "beta": 96.63}, "sites": [["Rb", "8f", 0.0314, 0.1187, 0.3895], ["Sb", "8f", 0.1772, 0.3697, 0.9368], ["Sb", "8f", 0.249, 0.3704, 0.2538], ["P", "8f", 0.0997, 0.3903, 0.6069], ["O", "8f", 0.0164, 0.3722, 0.9349], ["O", "8f", 0.1127, 0.447, 0.1742], ["O", "8f", 0.1274, 0.2022, 0.6537], ["O", "8f", 0.1636, 0.1849, 0.841], ["O", "8f", 0.1683, 0.1653, 0.026], ["O", "8f", 0.1705, 0.4209, 0.3557], ["O", "8f", 0.1712, 0.4224, 0.5322], ["O", "8f", 0.1862, 0.1197, 0.248]], "relaxed_in": "r²SCAN", "starting_structure": "a calculated one from the Materials Cloud three-dimensional crystals database, as copied in the data set Massive Atomic Diversity"}, "values": {"sites": {"Sb1": {"isomer_shift_mm_per_s": 8.33, "quadrupole_coupling_mm_per_s": 5.62, "Vzz_1e21_V_per_m2": -12.8, "asymmetry": 0.29, "Vzz_axis": "at 15° to its shortest bond (to O)"}, "Sb2": {"isomer_shift_mm_per_s": 8.69, "quadrupole_coupling_mm_per_s": -7.82, "Vzz_1e21_V_per_m2": 17.8, "asymmetry": 0.26, "Vzz_axis": "towards a neighbouring O"}}, "mean_isomer_shift_mm_per_s": 8.51}, "ground_state": {"method": "r²SCAN", "program": "dft", "energy_above_hull_meV_per_atom": 0, "magnetic_order": "none"}, "notes_on_the_results": {"notes": ["By Löwdin's projections, Sb1's valence shell holds 0.97 s and 1.72 p electrons, of which the p orbital along the axis of Vzz holds 0.58 electrons, and the two across it 0.57 each on average; Sb2's valence shell holds 0.96 s and 1.73 p electrons, of which the p orbital along the axis of Vzz holds 0.56 electrons, and the two across it 0.58 each on average. These counts move charge from anions to cations, so they compare only between sites with like neighbours, and to about 0.03 electron. In our tests an imbalance of under 0.2 electron followed the gradient poorly. In a few test crystals an s electron was worth about −19 mm/s of shift, and a p electron +1."]}, "run_times": {"this_property": ["r²SCAN single point with electric field gradients (48 atoms, 72 k-points): 23 s on 16 vCPUs (AMD EPYC).", "r²SCAN single point (48 atoms, 72 k-points): 51 s on 16 vCPUs (AMD EPYC).", "Together these used 20 vCPU-minutes."]}}